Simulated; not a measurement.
{"formula": "Cd3BeSe4", "space_group": "P-43m", "property": "point defect", "of": {"defect": "interstitial Se"}, "method": {"name": "HSE06 supercell at one k-point, with the atoms held where r²SCAN+rVV10 left them after a search in PBEsol, and corrected for its size", "program": "VASP 6.6.1, with our DFT code for the band gap and the permittivities, and pydefect 0.10.1 for the correction"}, "notes": ["Charges from +2 to −2 were calculated, in a supercell of 48 atoms whose images lie 10.1 Å apart. There, at one mean-value k-point, away from Γ, VASP relaxed 17 defect structures with PBEsol, and then, with r²SCAN+rVV10, the best at each charge that the defect held. A relaxation stops, often at its first step in the second functional, once it is predicted to gain under 4 meV more in the first or 8 meV in the second, and that gain is counted. One that runs out of steps may have up to 50 meV left. The size correction (after Kumagai and Oba) uses a static permittivity of 9.6.", "VASP then ran HSE06 on six of the defect's structures and on the perfect cell, with the atoms held. Those are the states that were stable in r²SCAN or might become so, and the hybrid hasn't tested any other charge. The valence-band top is the perfect cell's highest level, moved by r²SCAN's step from its k-point to the true top, and the gap of 2.1 eV is HSE06's by our DFT code.", "Each charge's spin was chosen at a k-point that splits degenerate levels, and in PBEsol unless another came close there, so a higher one may be the true one. Only its likeliest places were calculated, so a lower one may have been missed. Only the nearest neighbours are listed, so longer bonds may be left out.", "The remaining notes are on the crystal's structure and ground state.", "The gap in r²SCAN+rVV10 is typically 20 to 30% too narrow, by our tests."], "caution": "Some of these results are doubtful; see the notes after them.", "structure": {"cell": {"a": 5.855}, "sites": [["Cd", "3c", 0, 0.5, 0.5], ["Be", "1a", 0, 0, 0], ["Se", "4e", 0.2238, 0.2238, 0.2238]], "relaxed_in": "r²SCAN+rVV10", "starting_structure": "a calculated one from the Alexandria database"}, "values": {"host_band_gap_eV": 2.12, "stable_charges": [1, 0, -2], "transition_levels": [{"charges": "+1/0", "above_valence_band_eV": 0.44, "below_conduction_band_eV": 1.68}, {"charges": "0/-2", "above_valence_band_eV": 1.89, "below_conduction_band_eV": 0.23}]}, "ground_state": {"method": "r²SCAN+rVV10", "program": "our DFT code", "energy_above_hull_meV_per_atom": 37, "magnetic_order": "none"}, "notes_on_the_results": {"notes": ["As the Fermi level rises through the gap, the defect's charge goes from +1 to 0, then −2. (+1/0) lies 0.44 eV above the valence-band top and 1.68 eV below the conduction-band bottom. (0/−2) lies 1.89 eV above the valence-band top and 0.23 eV below the conduction-band bottom. It takes more than one electron at once (negative U), and there the charge −1 lies 0.52 eV higher.", "Counting from the valence-band top, the study from r²SCAN+rVV10's energies, in the same gap, has (+1/0) at 0.45 eV; (0/−2) at 1.72 eV.", "At a charge of −2, it has 6 Cd at 2.69 to 2.82 Å and 4 Se at 3.24 Å. At a charge of 0, it has 1 Se at 2.45 Å and 3 Cd at 2.61 to 2.72 Å, and one Se atom has moved 1.2 Å away from it. At a charge of +1, with one unpaired electron and 70% of the atoms' spin on two Se, it has 1 Se at 2.37 Å and 3 Cd at 2.66 to 2.77 Å, and one Se atom has moved 1.2 Å away from it.", "That near the conduction-band bottom, and at so high a charge, (0/−2) may not lie in the gap at all, given the error of the correction for the cell's size."], "on_the_method": {"known_error": "This sort of defect wasn't checked systematically, but donors' levels deeper than 0.1 eV were 0.3 eV from measured ones on average, and anion vacancies' 0.5 eV."}}, "run_times": {"this_property": ["Our DFT code, r²SCAN single point, 2 runs (8 atoms): 6 s (54 k-points) and 11 s (256 k-points) on 4 vCPUs (AMD EPYC).", "Our DFT code, r²SCAN single point with band energies, 2 runs (8 atoms, 54 k-points): 7 s (bands at 6 k-points) and 8 s (bands at 19 k-points) on 4 vCPUs (AMD EPYC).", "Our DFT code, HSE06 single point with band energies (8 atoms, 54 k-points, bands at 1 k-point): 24 s on 16 vCPUs (AMD EPYC).", "Our DFT code, r²SCAN single point with band energies (8 atoms, 5×5×5 k-mesh, bands at 4 k-points): 7 s on 4 vCPUs (AMD EPYC).", "Our DFT code, r²SCAN DFPT Γ-point phonons, permittivity and Born charges with their ground state (8 atoms, 5×5×5 k-mesh, further k-points of its own for the field's response): 39 s on 16 vCPUs (AMD EPYC).", "pydefect, finite-size charge corrections, 30 runs: 2 to 4 s each on 4 vCPUs (AMD EPYC), summing to 66 s.", "Its runs, timed or not, include those on the perfect crystal, and the semilocal search for the defect's structures."]}}